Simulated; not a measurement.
{"series": "A molecule parts over two of the surface's atoms (the etchant: HX; the proton's relay: none; the surface: bare MgO(100); the earlier steps: 1 × HX on one O; the atoms to which its halves are drawn: Mg and OH)", "what_changes": "the halogen X", "about": "These values are gathered from the members' own records, and the series may have further members that aren't given here. A pair of members is compared in the methods that have both. The methods disagree on it if two put it in opposite orders, each by more than any stated margin, and it's otherwise too close to tell if one is within that margin. Signs are counted likewise. A percentage is null where the mean size is within the margin. Agreement between methods doesn't show that they're right.", "quantities": [{"quantity": "the barrier from the lowest earlier minimum on the surface to the saddle, in eV", "methods_and_checks": ["Plane-wave PAW DFT on slabs in VASP 6.6.1, with no zero-point terms. A learned potential proposed the structures, r²SCAN+rVV10 converged them, and any other method is a single point on those. This sort of step hasn't been checked against measurements. Where 17 saddles from the same search were set against experiments, mostly for small molecules on silicon and metals, r²SCAN+rVV10's energy from the gas was off by 0.38 eV on average (70% of their mean size), and too low in 16. These checks, and any counts of repeated searches, are from calculations in our DFT code, another code. The quickest 26 of 28 steps that were searched afresh in both codes had the same sort of outcome, though in one a search found only a part of the path. Their r²SCAN+rVV10 barriers and other energies differed by a mean 0.018 eV (under 2%), and by at most 0.05 eV but for two reaction energies (0.13 and 0.28 eV), whose searches probably found different products. The other 2 weren't compared. RPBE has no dispersion term, so can put a state that dispersion binds, as it does a large adsorbed molecule, far too high. The methods' agreement is therefore also counted without it."], "members": [{"member": "F", "note": "No path was found."}, {"member": "Cl", "r²SCAN+rVV10": 1.05, "HSE06-D3(BJ)": 1.04, "rev-vdW-DF2": 1.02, "RPBE": 0.96}, {"member": "Br", "note": "Its own record lists a doubt.", "r²SCAN+rVV10": 1.01, "HSE06-D3(BJ)": 1.0, "rev-vdW-DF2": 0.99, "RPBE": 0.95}], "agreement": {"margin": 0.03, "all methods but RPBE": {"on_each_member's_sign": {"agree": 2, "disagree": 0}, "on_each_pair's_order": {"agree": 0, "disagree": 0, "too_close_to_tell": 1}}, "all methods": {"on_each_member's_sign": {"agree": 2, "disagree": 0}, "on_each_pair's_order": {"agree": 0, "disagree": 0, "too_close_to_tell": 1}}, "HSE06-D3(BJ) against r²SCAN+rVV10": {"on_each_member's_sign": {"agree": 2, "disagree": 0}, "on_each_pair's_order": {"agree": 1, "disagree": 0}, "mean_difference": -0.01, "mean_absolute_difference_as_percent_of_the_mean_size": 1.0, "mean_absolute_difference_in_changes_between_members_as_percent_of_their_mean_size": 0.0}, "rev-vdW-DF2 against r²SCAN+rVV10": {"on_each_member's_sign": {"agree": 2, "disagree": 0}, "on_each_pair's_order": {"agree": 0, "disagree": 0, "too_close_to_tell": 1}, "mean_difference": -0.025, "mean_absolute_difference_as_percent_of_the_mean_size": 2.4, "mean_absolute_difference_in_changes_between_members_as_percent_of_their_mean_size": 25.0}, "RPBE against r²SCAN+rVV10": {"on_each_member's_sign": {"agree": 2, "disagree": 0}, "on_each_pair's_order": {"agree": 0, "disagree": 0, "too_close_to_tell": 1}, "mean_difference": -0.075, "mean_absolute_difference_as_percent_of_the_mean_size": 7.3, "mean_absolute_difference_in_changes_between_members_as_percent_of_their_mean_size": 75.0}}}, {"quantity": "the largest rise on the whole way from the reactants to the products, any desorption included, in eV", "methods_and_checks": ["Plane-wave PAW DFT on slabs in VASP 6.6.1, with no zero-point terms. A learned potential proposed the structures, r²SCAN+rVV10 converged them, and any other method is a single point on those. This sort of step hasn't been checked against measurements. Where 17 saddles from the same search were set against experiments, mostly for small molecules on silicon and metals, r²SCAN+rVV10's energy from the gas was off by 0.38 eV on average (70% of their mean size), and too low in 16. These checks, and any counts of repeated searches, are from calculations in our DFT code, another code. The quickest 26 of 28 steps that were searched afresh in both codes had the same sort of outcome, though in one a search found only a part of the path. Their r²SCAN+rVV10 barriers and other energies differed by a mean 0.018 eV (under 2%), and by at most 0.05 eV but for two reaction energies (0.13 and 0.28 eV), whose searches probably found different products. The other 2 weren't compared. RPBE has no dispersion term, so can put a state that dispersion binds, as it does a large adsorbed molecule, far too high. The methods' agreement is therefore also counted without it."], "members": [{"member": "F", "note": "No path was found."}, {"member": "Cl", "note": "Once what leaves is taken away, Cl97 moves by 2.5 Å and bonds to Mg69, Mg66 and Mg65. No path with both motions was calculated, and one may rise higher.", "r²SCAN+rVV10": 1.35, "HSE06-D3(BJ)": 1.19, "rev-vdW-DF2": 1.26, "RPBE": 0.96}, {"member": "Br", "note": "Its own record lists a doubt. Once what leaves is taken away, Br97 moves by 1.9 Å and bonds to Mg77. No path with both motions was calculated, and one may rise higher.", "r²SCAN+rVV10": 1.26, "HSE06-D3(BJ)": 1.06, "rev-vdW-DF2": 1.2, "RPBE": 0.95}], "agreement": {"margin": 0.03, "all methods but RPBE": {"on_each_member's_sign": {"agree": 2, "disagree": 0}, "on_each_pair's_order": {"agree": 1, "disagree": 0}}, "all methods": {"on_each_member's_sign": {"agree": 2, "disagree": 0}, "on_each_pair's_order": {"agree": 0, "disagree": 0, "too_close_to_tell": 1}}, "HSE06-D3(BJ) against r²SCAN+rVV10": {"on_each_member's_sign": {"agree": 2, "disagree": 0}, "on_each_pair's_order": {"agree": 1, "disagree": 0}, "mean_difference": -0.18, "mean_absolute_difference_as_percent_of_the_mean_size": 13.8, "mean_absolute_difference_in_changes_between_members_as_percent_of_their_mean_size": 44.4}, "rev-vdW-DF2 against r²SCAN+rVV10": {"on_each_member's_sign": {"agree": 2, "disagree": 0}, "on_each_pair's_order": {"agree": 1, "disagree": 0}, "mean_difference": -0.075, "mean_absolute_difference_as_percent_of_the_mean_size": 5.7, "mean_absolute_difference_in_changes_between_members_as_percent_of_their_mean_size": 33.3}, "RPBE against r²SCAN+rVV10": {"on_each_member's_sign": {"agree": 2, "disagree": 0}, "on_each_pair's_order": {"agree": 0, "disagree": 0, "too_close_to_tell": 1}, "mean_difference": -0.35, "mean_absolute_difference_as_percent_of_the_mean_size": 26.8, "mean_absolute_difference_in_changes_between_members_as_percent_of_their_mean_size": 88.9}}}, {"quantity": "the saddle's energy from the gas, in eV", "methods_and_checks": ["Plane-wave PAW DFT on slabs in VASP 6.6.1, with no zero-point terms. A learned potential proposed the structures, r²SCAN+rVV10 converged them, and any other method is a single point on those. This sort of step hasn't been checked against measurements. Where 17 saddles from the same search were set against experiments, mostly for small molecules on silicon and metals, r²SCAN+rVV10's energy from the gas was off by 0.38 eV on average (70% of their mean size), and too low in 16. These checks, and any counts of repeated searches, are from calculations in our DFT code, another code. The quickest 26 of 28 steps that were searched afresh in both codes had the same sort of outcome, though in one a search found only a part of the path. Their r²SCAN+rVV10 barriers and other energies differed by a mean 0.018 eV (under 2%), and by at most 0.05 eV but for two reaction energies (0.13 and 0.28 eV), whose searches probably found different products. The other 2 weren't compared. RPBE has no dispersion term, so can put a state that dispersion binds, as it does a large adsorbed molecule, far too high. The methods' agreement is therefore also counted without it."], "members": [{"member": "F", "note": "No path was found."}, {"member": "Cl", "r²SCAN+rVV10": 0.28, "HSE06-D3(BJ)": 0.27, "rev-vdW-DF2": 0.33, "RPBE": 0.65}, {"member": "Br", "note": "Its own record lists a doubt.", "r²SCAN+rVV10": 0.31, "HSE06-D3(BJ)": 0.24, "rev-vdW-DF2": 0.35, "RPBE": 0.7}], "agreement": {"margin": 0.03, "all methods but RPBE": {"on_each_member's_sign": {"agree": 2, "disagree": 0}, "on_each_pair's_order": {"agree": 0, "disagree": 0, "too_close_to_tell": 1}}, "all methods": {"on_each_member's_sign": {"agree": 2, "disagree": 0}, "on_each_pair's_order": {"agree": 0, "disagree": 0, "too_close_to_tell": 1}}, "HSE06-D3(BJ) against r²SCAN+rVV10": {"on_each_member's_sign": {"agree": 2, "disagree": 0}, "on_each_pair's_order": {"agree": 0, "disagree": 0, "too_close_to_tell": 1}, "mean_difference": -0.04, "mean_absolute_difference_as_percent_of_the_mean_size": 13.6, "mean_absolute_difference_in_changes_between_members_as_percent_of_their_mean_size": null}, "rev-vdW-DF2 against r²SCAN+rVV10": {"on_each_member's_sign": {"agree": 2, "disagree": 0}, "on_each_pair's_order": {"agree": 0, "disagree": 0, "too_close_to_tell": 1}, "mean_difference": 0.045, "mean_absolute_difference_as_percent_of_the_mean_size": 15.3, "mean_absolute_difference_in_changes_between_members_as_percent_of_their_mean_size": null}, "RPBE against r²SCAN+rVV10": {"on_each_member's_sign": {"agree": 2, "disagree": 0}, "on_each_pair's_order": {"agree": 0, "disagree": 0, "too_close_to_tell": 1}, "mean_difference": 0.38, "mean_absolute_difference_as_percent_of_the_mean_size": 128.8, "mean_absolute_difference_in_changes_between_members_as_percent_of_their_mean_size": null}}}, {"quantity": "the adsorption energy, in eV", "methods_and_checks": ["Plane-wave PAW DFT on slabs in VASP 6.6.1, with no zero-point terms. A learned potential proposed the structures, r²SCAN+rVV10 converged them, and any other method is a single point on those. This sort of step hasn't been checked against measurements. Where 17 saddles from the same search were set against experiments, mostly for small molecules on silicon and metals, r²SCAN+rVV10's energy from the gas was off by 0.38 eV on average (70% of their mean size), and too low in 16. These checks, and any counts of repeated searches, are from calculations in our DFT code, another code. The quickest 26 of 28 steps that were searched afresh in both codes had the same sort of outcome, though in one a search found only a part of the path. Their r²SCAN+rVV10 barriers and other energies differed by a mean 0.018 eV (under 2%), and by at most 0.05 eV but for two reaction energies (0.13 and 0.28 eV), whose searches probably found different products. The other 2 weren't compared. RPBE has no dispersion term, so can put a state that dispersion binds, as it does a large adsorbed molecule, far too high. The methods' agreement is therefore also counted without it."], "members": [{"member": "F", "r²SCAN+rVV10": -1.33, "HSE06-D3(BJ)": -1.22, "rev-vdW-DF2": -1.17, "RPBE": -0.84}, {"member": "Cl", "r²SCAN+rVV10": -0.77, "HSE06-D3(BJ)": -0.78, "rev-vdW-DF2": -0.68, "RPBE": -0.31}, {"member": "Br", "note": "Its own record lists a doubt.", "r²SCAN+rVV10": -0.7, "HSE06-D3(BJ)": -0.76, "rev-vdW-DF2": -0.64, "RPBE": -0.25}], "agreement": {"margin": 0.03, "all methods but RPBE": {"on_each_member's_sign": {"agree": 3, "disagree": 0}, "on_each_pair's_order": {"agree": 2, "disagree": 0, "too_close_to_tell": 1}}, "all methods": {"on_each_member's_sign": {"agree": 3, "disagree": 0}, "on_each_pair's_order": {"agree": 2, "disagree": 0, "too_close_to_tell": 1}}, "HSE06-D3(BJ) against r²SCAN+rVV10": {"on_each_member's_sign": {"agree": 3, "disagree": 0}, "on_each_pair's_order": {"agree": 2, "disagree": 0, "too_close_to_tell": 1}, "mean_difference": 0.0133, "mean_absolute_difference_as_percent_of_the_mean_size": 6.4, "mean_absolute_difference_in_changes_between_members_as_percent_of_their_mean_size": 27.0}, "rev-vdW-DF2 against r²SCAN+rVV10": {"on_each_member's_sign": {"agree": 3, "disagree": 0}, "on_each_pair's_order": {"agree": 3, "disagree": 0}, "mean_difference": 0.103, "mean_absolute_difference_as_percent_of_the_mean_size": 11.1, "mean_absolute_difference_in_changes_between_members_as_percent_of_their_mean_size": 15.9}, "RPBE against r²SCAN+rVV10": {"on_each_member's_sign": {"agree": 3, "disagree": 0}, "on_each_pair's_order": {"agree": 3, "disagree": 0}, "mean_difference": 0.467, "mean_absolute_difference_as_percent_of_the_mean_size": 50.0, "mean_absolute_difference_in_changes_between_members_as_percent_of_their_mean_size": 6.3}}}, {"quantity": "the reaction energy, in eV", "methods_and_checks": ["Plane-wave PAW DFT on slabs in VASP 6.6.1, with no zero-point terms. A learned potential proposed the structures, r²SCAN+rVV10 converged them, and any other method is a single point on those. This sort of step hasn't been checked against measurements. Where 17 saddles from the same search were set against experiments, mostly for small molecules on silicon and metals, r²SCAN+rVV10's energy from the gas was off by 0.38 eV on average (70% of their mean size), and too low in 16. These checks, and any counts of repeated searches, are from calculations in our DFT code, another code. The quickest 26 of 28 steps that were searched afresh in both codes had the same sort of outcome, though in one a search found only a part of the path. Their r²SCAN+rVV10 barriers and other energies differed by a mean 0.018 eV (under 2%), and by at most 0.05 eV but for two reaction energies (0.13 and 0.28 eV), whose searches probably found different products. The other 2 weren't compared. RPBE has no dispersion term, so can put a state that dispersion binds, as it does a large adsorbed molecule, far too high. The methods' agreement is therefore also counted without it."], "members": [{"member": "F", "r²SCAN+rVV10": -0.34, "HSE06-D3(BJ)": -0.2, "rev-vdW-DF2": -0.34, "RPBE": -0.48}, {"member": "Cl", "note": "It's to the lowest product found. The path's own is +0.58 eV in r²SCAN+rVV10. The lowest product also has Mg65–Cl97, Mg66–Cl97 and Mg69–Cl97 formed, which its energy includes.", "r²SCAN+rVV10": 0.51, "HSE06-D3(BJ)": 0.36, "rev-vdW-DF2": 0.5, "RPBE": 0.41}, {"member": "Br", "note": "Its own record lists a doubt.", "r²SCAN+rVV10": 0.57, "HSE06-D3(BJ)": 0.3, "rev-vdW-DF2": 0.56, "RPBE": 0.49}], "agreement": {"margin": 0.03, "all methods but RPBE": {"on_each_member's_sign": {"agree": 3, "disagree": 0}, "on_each_pair's_order": {"agree": 2, "disagree": 1}}, "all methods": {"on_each_member's_sign": {"agree": 3, "disagree": 0}, "on_each_pair's_order": {"agree": 2, "disagree": 1}}, "HSE06-D3(BJ) against r²SCAN+rVV10": {"on_each_member's_sign": {"agree": 3, "disagree": 0}, "on_each_pair's_order": {"agree": 2, "disagree": 1}, "mean_difference": -0.0933, "mean_absolute_difference_as_percent_of_the_mean_size": 39.4, "mean_absolute_difference_in_changes_between_members_as_percent_of_their_mean_size": 45.1}, "rev-vdW-DF2 against r²SCAN+rVV10": {"on_each_member's_sign": {"agree": 3, "disagree": 0}, "on_each_pair's_order": {"agree": 3, "disagree": 0}, "mean_difference": -0.00667, "mean_absolute_difference_as_percent_of_the_mean_size": 1.4, "mean_absolute_difference_in_changes_between_members_as_percent_of_their_mean_size": 1.1}, "RPBE against r²SCAN+rVV10": {"on_each_member's_sign": {"agree": 3, "disagree": 0}, "on_each_pair's_order": {"agree": 3, "disagree": 0}, "mean_difference": -0.107, "mean_absolute_difference_as_percent_of_the_mean_size": 22.5, "mean_absolute_difference_in_changes_between_members_as_percent_of_their_mean_size": 6.6}}}]}